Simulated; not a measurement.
{"formula": "La2Ru2CP2", "space_group": "C2/m", "property": "relaxed structure and formation energy", "method": {"name": "r²SCAN", "program": "dft", "known_error": "On compounds other than oxides and halides in our tests, it missed measured formation enthalpies by 0.06 eV per atom and volumes by 1.6% on average. Its competing phases and elements may have used any of our builds. Put on one zero, their energies agreed within 0.13 meV per atom in nine of ten, but about one magnetic run in fifty ended in another state."}, "notes": ["A learned potential took the relaxation's first steps, and DFT finished it. No distortion of lower symmetry was looked for, except any that an order of spins or orbitals brings, so the crystal may be unstable against one.", "The hull is built from a list of measured and predicted phases of these elements, in the same method. Most of those were relaxed by a learned potential and then loosely by DFT, which in a few left the potential's cell as it was.", "In our tests the cohesive energies of 22 transition metals missed by 0.4 eV per atom on average, and a compound carries its elements' errors in proportion.", "The states at the Fermi level are averaged over about 0.1 eV.", "Our list of phases has no other structure of this formula, so none was compared."], "structure": {"cell": {"a": 11.181, "b": 4.024, "c": 6.993, "beta": 125}, "sites": [["La", "4i", 0.436, 0, 0.6831], ["Ru", "4i", 0.1923, 0, 0.0755], ["C", "2a", 0, 0, 0], ["P", "4i", 0.1906, 0, 0.7349]], "relaxed_in": "r²SCAN", "before_relaxation": {"source": "a calculated one from the Alexandria database", "space_group": "C2/m", "cell": {"a": 11.216, "b": 4.044, "c": 7.004, "beta": 125.41}, "sites": [["La", "4i", 0.4363, 0, 0.6853], ["Ru", "4i", 0.1935, 0, 0.0767], ["C", "2a", 0, 0, 0], ["P", "4i", 0.1879, 0, 0.7304]]}}, "values": {"formation_energy_eV_per_atom": -1.022, "energy_above_hull_meV_per_atom": 19, "cohesive_energy_eV_per_atom": 6.0, "band_gap_eV": 0.0, "states_at_fermi_level_per_eV_per_atom": 0.53, "unenhanced_sommerfeld_coefficient_mJ_per_K2_per_mol_of_atoms": 1.26, "density_g_per_cm3": 7.14, "volume_Å3_per_atom": 18.41, "magnetic_order": "none", "dimensions_of_bonding": 3, "is_polar": false, "nearest_neighbours_Å": {"Ru–C": 1.9, "Ru–P": 2.35, "La–C": 2.77}, "neighbours": {"La": "2 C at 2.77 Å, 5 P (1 at 2.97, 2 at 3.14 and 2 at 3.33 Å), 6 Ru at 3.28 to 3.49 Å and 6 La at 3.58 to 4.02 Å [1 more P at 3.81 Å]", "Ru": "1 C at 1.90 Å, 3 P (2 at 2.35 and 1 at 2.37 Å), 2 Ru at 2.90 Å and 6 La at 3.28 to 3.49 Å [RuCP₃ tetrahedron, angles 104 to 118°]", "C": "2 Ru at 1.90 Å (180° apart) and 4 La at 2.77 Å", "P": "3 Ru (2 at 2.35 and 1 at 2.37 Å) and 5 La (1 at 2.97, 2 at 3.14 and 2 at 3.33 Å)"}, "lowest_mixture_of_other_formulas": [{"formula": "LaP", "space_group": "Fm-3m", "share_of_atoms": 0.571, "formation_energy_eV_per_atom": -1.823, "structure_is_from": "the Materials Project"}, {"formula": "Ru", "share_of_atoms": 0.286}, {"formula": "C", "share_of_atoms": 0.143}], "energy_above_that_mixture_meV_per_atom": 19}, "notes_on_the_results": {"notes": ["Through its 2 C and 5 P, La shares faces with 3 La, edges with 5 La and 6 Ru, and corners with 6 La and 7 Ru. Through its 1 C and 3 P, Ru shares edges with 6 La and 2 Ru, and corners with 7 La and 3 Ru (Ru–C/P–Ru 118 to 180°).", "The formation energy is relative to double hcp La, hcp Ru, graphite and black P (measured enthalpies usually start from red P or else from white P, which lies higher).", "No lower state came from starting with parallel or opposed spins."]}, "run_times": {"relaxation_and_ground_state": ["The learned potential PET-MAD, first guess at the structure, which DFT may not use (7 atoms): 12 s on 4 vCPUs (AMD EPYC).", "r²SCAN single point, 9 runs (7 atoms): from 10 s (240 k-points, light settings) to 24 s (672 k-points) on 4 vCPUs (AMD EPYC), summing to 2.3 min.", "r²SCAN single point, 4 runs (14 atoms, spin-polarised, light settings): from 8 s (120 k-points) to 11 s (150 k-points) on 16 vCPUs (AMD EPYC), summing to 38 s.", "r²SCAN relaxation (7 atoms, 288 k-points, 6 steps): 13 s on 16 vCPUs (AMD EPYC).", "r²SCAN single point with band energies (7 atoms, 360 k-points, bands at 482 k-points): 11 s on 16 vCPUs (AMD EPYC).", "Together these used 26 vCPU-minutes."]}}